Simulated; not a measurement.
{"formula": "VW4Mo3", "space_group": "Immm", "property": "orbital make-up of the electronic states", "method": {"name": "r²SCAN, with Löwdin's projections of the states", "program": "our DFT code", "known_error": "In our tests on 61 crystals, our DFT code and VASP agreed within 0.05 eV on a centre and 1 point on a share nine times in ten, but another choice of orbitals often changes a share by 10 to 60% of itself, and typically moves a centre by 0.1 eV, or by 0.3 for an early metal's d and 0.7 for a metal's p."}, "notes": ["Our DFT code projects the states on free atoms' orbitals, made orthogonal by Löwdin's method, and our own script averages over energy, so counts and shares are approximate.", "A shell's centre is the mean energy of the middle 80% of its filled states, over all its element's atoms, and its marks are the means around their 10% and 90% points. Its count includes its share of the bonds, so a formally empty shell has one too.", "Energies are from the Fermi level, and states are counted down to −17 eV. A shell may have gaps between its marks, so its centre is a mean and needn't be a level. Weight in a distant band can pull a mark far out, and the centre too.", "Densities of states are of both spins, and are converged to about 5%, except beside narrow peaks and in dips. Those at the Fermi level are averaged over about 0.1 eV, so beside a steep edge they take in its tail.", "The rest of the states lies in shells that aren't named, such as most elements' outer s, or in no orbital, as between the atoms. Most metals' empty p shells aren't projected on, so their neighbours' counts and shares take in part of that weight.", "These states are calculated without spin–orbit coupling, which would split W 5d."], "structure": {"cell": {"a": 4.438, "b": 4.439, "c": 12.558}, "sites": [["V", "2a", 0, 0, 0], ["W", "4i", 0, 0, 0.2489], ["W", "4j", 0.5, 0, 0.3768], ["Mo", "2c", 0.5, 0.5, 0], ["Mo", "4j", 0.5, 0, 0.1236]], "relaxed_in": "r²SCAN", "starting_structure": "a calculated one from the Alexandria database"}, "values": {"filled_shells": {"V 3d": {"electrons_per_atom": 3.8, "centre_eV": -1.95, "lower_mark_eV": -4.1, "upper_mark_eV": -0.6}, "W 5d": {"electrons_per_atom": 4.9, "centre_eV": -2.96, "lower_mark_eV": -5.0, "upper_mark_eV": -1.1}, "Mo 4d": {"electrons_per_atom": 5.2, "centre_eV": -2.89, "lower_mark_eV": -4.9, "upper_mark_eV": -1.1}}, "states_at_the_fermi_level_per_eV_per_atom": 0.43, "mean_states_per_eV_per_atom_in_ranges_from_the_fermi_level": {"−1.5 to 0 eV": 0.74, "−0.3 to 0 eV": 0.42, "0 to 0.3 eV": 0.45, "0 to 1.5 eV": 0.72}, "shares_at_the_fermi_level_percent": {"W 5d": 37, "Mo 4d": 30, "V 3d": 17, "the rest": 17}, "states_at_the_fermi_level_per_eV_per_atom_of_its_element": {"V 3d": 0.57, "W 5d": 0.32, "Mo 4d": 0.34}}, "ground_state": {"method": "r²SCAN", "program": "our DFT code", "energy_above_hull_meV_per_atom": 6, "magnetic_order": "none"}, "notes_on_the_results": {"notes": ["Within 1.5 eV of the Fermi level the density of states, per eV and atom and averaged over about 0.1 eV, is highest (1.58) at the lower end of that range. Within 1.5 eV of the Fermi level it is lowest (0.40) at −0.25 eV."]}, "run_times": {"this_property": ["Our DFT code, r²SCAN single point with density of states (8 atoms, 9×9×9 k-mesh, 16×16×16 k-mesh for the density of states): 30 s on 16 vCPUs (AMD EPYC)."]}}